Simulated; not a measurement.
{"formula": "In2Ti2O7", "space_group": "C2/m", "property": "point defect", "of": {"defect": "interstitial H"}, "method": {"name": "DD-RSH-CAM supercell at one k-point, with the atoms held where r²SCAN left them after a search in PBEsol, and corrected for its size", "program": "Our DFT code for the hybrid's energies, with VASP 6.6.1 for the search and the defect's orbitals, our DFT code for the band gap and the permittivities, and pydefect 0.10.1 for the correction", "known_error": "This sort of defect wasn't checked systematically, but donors' levels deeper than 0.1 eV were 0.4 eV from measured ones on average, and anion vacancies' 0.2 eV. Those checks against measurement, and any on this hybrid's levels in the notes, took its energies from VASP, and weren't repeated with our DFT code's, which are used here."}, "notes": ["Charges from +1 to −1 were calculated, in a supercell of 66 atoms whose images lie 10.4 Å apart. There, at one mean-value k-point, away from Γ, VASP relaxed eleven defect structures with PBEsol, and then, with r²SCAN, the best at each charge that the defect held. A relaxation stops, often at its first step in the second functional, once it is predicted to gain under 4 meV more in the first or 8 meV in the second, and that gain is counted. One that runs out of steps may have up to 50 meV left. The size correction (after Kumagai and Oba) uses a static permittivity of 10.6 to 18.1 by axis.", "Only its likeliest places were calculated, so a lower one may have been missed. Only the nearest neighbours are listed, so longer bonds may be left out.", "The remaining notes are on the crystal's structure and ground state.", "In a wide-gap oxide of Ti, V, Nb, Ta, Mo or W, the gap in r²SCAN is typically 0 to 15% below the measured edge of absorption, by our tests."], "caution": "Some of these results are doubtful; see the notes after them.", "values": {"host_band_gap_eV": 6.15, "stable_charges": [1, 0, -1], "transition_levels": [{"charges": "+1/0", "above_valence_band_eV": 4.92, "below_conduction_band_eV": 1.23}, {"charges": "0/-1", "above_valence_band_eV": 6.07, "below_conduction_band_eV": 0.07}]}, "structure": {"cell": {"a": 6.493, "b": 9.064, "c": 5.208, "beta": 100.72}, "sites": [["In", "4g", 0, 0.3117, 0], ["Ti", "4i", 0.2501, 0, 0.3994], ["O", "2c", 0, 0, 0.5], ["O", "4i", 0.429, 0, 0.7271], ["O", "8j", 0.2322, 0.1699, 0.2062]], "relaxed_in": "r²SCAN", "starting_structure": "a calculated one, made by putting other elements into a structure from the Materials Project or the Crystallography Open Database and relaxing it with the learned potential PET-OMat"}, "ground_state": {"method": "r²SCAN", "program": "our DFT code", "energy_above_hull_meV_per_atom": 33, "magnetic_order": "none"}, "notes_on_the_results": {"notes": ["VASP then ran DD-RSH-CAM on four of the defect's structures and on the perfect cell, with the atoms held. Those are the states that were stable in r²SCAN or might become so, and the hybrid hasn't tested any other charge. The valence-band top is the perfect cell's highest level, moved by r²SCAN's step from its k-point to the true top, and the gap of 6.1 eV is DD-RSH-CAM's by our DFT code. DD-RSH-CAM's share of exact exchange falls from 100% at short range to 24% at long range, which is the inverse of the crystal's electronic permittivity, and is half way between at 0.4 Å. Where a band edge is made of d levels whose shell isn't full, DD-RSH-CAM's gap can be far too wide: by 1 to 3 eV in the monoxides from MnO to NiO (Liu et al., 2020, J. Phys.: Condens. Matter 32, 015502). In our tests it is 0.7 eV too wide in TiO₂, whose shell is empty, and in LiCoO₂, whose cobalt has no moment, it is 6.5 eV where HSE06 gives 4.2. Our DFT code then ran each of VASP's DD-RSH-CAM supercells again, with its own PAW files, starting from VASP's spins, and sought no other spin. The hybrid's energies and forces, the potentials for its size corrections and the perfect cell's levels are all our DFT code's. VASP's runs give only the shapes and heights of the defect's orbitals, which decide whether a state counts, and the atoms' shares of the spin.", "As the Fermi level rises through the gap, the defect's charge goes from +1 to 0, then −1. (+1/0) lies 4.92 eV above the valence-band top and 1.23 eV below the conduction-band bottom. (0/−1) lies 6.07 eV above the valence-band top and 0.07 eV below the conduction-band bottom.", "Counting from the valence-band top, the study from r²SCAN's energies, in HSE06's gap of 4.9 eV, has (+1/0) at 3.97 eV; (0/−1) unsettled at 4.49 eV. That puts (+1/0) 0.89 eV below HSE06's conduction-band bottom. That study's energy at a charge of 0 isn't plain r²SCAN's, whose self-interaction tends to spread a carrier. The trapped electron's energy is taken from its orbital, as calculated in the same structure without that carrier.", "At a charge of +1, it has 1 O at 1.02 Å. At a charge of 0, with one unpaired electron and 89% of the atoms' spin on one Ti, it has 1 O at 1.00 Å. At a charge of −1, it has 1 Ti at 1.84 Å.", "At a charge of 0, DD-RSH-CAM leaves a force of 1.8 eV/Å, net of any in the perfect cell, on an atom, so that state might gain up to some tenths of an eV by relaxing. With self-interaction taken out, the study in r²SCAN traps an electron 0.89 eV from the conduction-band bottom, at a charge of 0. Methods can differ by half an eV or more on such a carrier, even on one structure.", "The level (0/−1) lies so near the conduction-band bottom that the charge −1 may not be stable. In the study in r²SCAN, the last electron at a charge of −1 is bound hardly more deeply, if at all, than one that traps itself in the perfect crystal, which gains 0.29 eV with its self-interaction avoided. So it may belong or pass to the host, and that charge may not be stable."]}, "run_times": {"this_property": ["Our DFT code, r²SCAN DFPT permittivity and Born charges with their ground state (11 atoms, 64 k-points, further k-points of its own for the field's response): 13 s on 16 vCPUs (Intel Xeon).", "Our DFT code, RPA@r²SCAN dielectric matrix at one q-point with its ground state (11 atoms, 3 k-points, 628 empty bands, 150 eV screening cutoff): 12 s on 16 vCPUs (AMD EPYC).", "Our DFT code, DD-RSH-CAM single point (11 atoms, 36 k-points): 25 s on 16 vCPUs (AMD EPYC).", "Our DFT code, DD-RSH-CAM's screened stand-in single point with band energies (11 atoms, 36 k-points, bands at 5 k-points): 57 s on 16 vCPUs (AMD EPYC).", "Our DFT code, r²SCAN single point (11 atoms, 64 k-points): 7 s on 4 vCPUs (AMD EPYC).", "Our DFT code, HSE06 single point with band energies (11 atoms, 36 k-points, bands at 5 k-points): 35 s on 16 vCPUs (AMD EPYC).", "Our DFT code, r²SCAN single point with band energies (11 atoms, 144 k-points, bands at 4 k-points): 9 s on 4 vCPUs (AMD EPYC).", "Our DFT code, r²SCAN DFPT Γ-point phonons, permittivity and Born charges with their ground state (11 atoms, 64 k-points, further k-points of its own for the field's response): 20 s on 16 vCPUs (AMD EPYC).", "pydefect, finite-size charge corrections, 23 runs: 2 to 3 s each on 4 vCPUs, summing to 52 s.", "Our DFT code, DD-RSH-CAM single point of a supercell, 5 runs (1 k-point): from 3.5 min (66 atoms) to 24 min (67 atoms, spin-polarised) on 4 vCPUs (Intel Xeon), summing to 57 min.", "Its runs, timed or not, include those on the perfect crystal, and the semilocal search for the defect's structures."]}}